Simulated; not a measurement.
{"step": "HCl* → Cl* + H*", "face": "C54-TiSi₂(111)", "about": "Part of a network of reactions for the thermal atomic layer deposition of TiSi2 on itself. The slab was cut from the crystal at rev-vdW-DF2's lattice (a = 4.805, b = 8.267, c = 8.541 Å), and is 6.9 Å thick, with its lowest 42% of atoms held and Si outermost. In rev-vdW-DF2 it had the lowest surface energy of 26 endings of 9 low-index faces that aren't polar, each in its smallest cell, at chemical potentials midway between those of the film's equilibria with its two neighbouring solids. In rev-vdW-DF2's tests of this slab with Cl, CO and an adatom, a finer k-mesh than the energies' moved an energy of adsorption by up to 0.01 eV (1.1%), a wider cell (where the site was the same) by 0.006 eV (0.5%), and more held layers by 0.04 eV (3.5%), where the percentages are of those energies' mean size. The film is taken to be this form of the crystal, though it may grow in another, or be amorphous.", "method": "Plane-wave PAW DFT in our DFT code. rev-vdW-DF2 made the structures and vibrations, from starts that learned potentials proposed, and r²SCAN+rVV10, optB88-vdW and RPBE are single points on those structures. optB88-vdW is close kin to rev-vdW-DF2, so their agreement shows little, and RPBE has no dispersion, so it binds large fragments too weakly. A star marks what is adsorbed. Each fragment is alone in its cell on a clean face, where a film that grows is crowded and rough. Energies are electronic, with no zero-point energy unless they say so. The slab is Ti24Si48, with its lowest 30 atoms held, in a cell of 1.36 nm² by 22.5 Å, with a dipole correction. Its k-mesh is 2×2 shifted for structures and 3×3 for energies, which are extrapolated from a Gaussian smearing of 0.2 eV. Each energy had a search for lower electronic states. rev-vdW-DF2's also tested for a magnet, and the other methods have spin only where it found one. Wavenumbers are with the slab held still, so by the reduced mass the stretch of a bond to one of its atoms is too low, by up to about half where that atom is much the lighter. Reactants and products are each at their lowest found, and apart, from runs that aren't among those timed here. Free molecules and solids were relaxed in rev-vdW-DF2 too, in cells and meshes of their own, and each method has one cutoff for them and the slab. Atoms count as bonded within 1.22 times the sum of their covalent radii plus 0.1 Å, and hollows of different stacking aren't told apart.", "search": "The learned potential PET-MAD began 18 scans and 40 guesses with the bonds half made, and refined the lowest, which it also tried at 24 other places. Another learned potential climbed from 32 copies of the lowest tops. DFT tried 3 of the lowest paths, and a lower one may exist. Moves between sites and conformers are taken to be faster than the step. One calculator jumped between all these structures, which is the likely cause of any warning on its trajectory's energy.", "known_errors": ["Against 15 barriers of small molecules on Ru, Rh, Ir and NiAl, derived from measurements (three are those of functionals that match molecular beams, one of them RPBE), the mean absolute error was 0.41 eV (46% of the mean size) in rev-vdW-DF2, 0.50 (55%) in r²SCAN+rVV10, 0.35 (39%) in optB88-vdW and 0.16 (18%) in RPBE. On average rev-vdW-DF2 put the 7 from the gas 0.56 eV (77%) too low, the 5 splittings on the surface 0.29 eV (31%) too low and the 3 recombinations 0.28 eV (22%) too high. In rev-vdW-DF2, 29 differences between them of over 0.2 eV (0.87 on average) were 58% off, and 86% had the right sign. So rev-vdW-DF2 missed our pass mark (0.2 eV and 25%, with differences under 50% off and 85% right in sign). RPBE met it. Trends between faces are barely tested. No measured case had a halogen, a precursor or a large ligand, or was on Mo or a silicide.", "A random 162 steps were searched again on PET-MAD alone, about three times as hard and from another seed. In rev-vdW-DF2 its top was over 0.1 eV lower (about 14% of a typical barrier) in 24, and that much higher in 11. Only 10 of the lower ones were converged saddles that lead to the products, and those were at most 0.5 eV lower.", "As a test of the program alone, VASP made r²SCAN+rVV10 single points on the same structures for 1099 steps of smaller fragments without spin. Its barriers differed from our DFT code's by a mean 0.004 eV (0.6% of their mean size), and by at most 0.03."], "outcome": "The top is a saddle that was converged on DFT's forces, with a negative curvature along its mode. DFT relaxations from its two sides gave the structures before and after it. Those could stop at 0.05 eV/Å, so either may be a shelf and no true minimum.", "top_above_the_reactants_eV": {"rev-vdW-DF2": 0.09, "r²SCAN+rVV10": 0.08, "optB88-vdW": 0.11, "RPBE": 0.22, "range": "0.14 eV, 112% of their mean size (0.03 eV without RPBE)"}, "top_above_the_free_molecule_eV": {"rev-vdW-DF2": -0.14, "r²SCAN+rVV10": -0.15, "optB88-vdW": -0.14, "RPBE": 0.24, "range": "0.39 eV, 233% of their mean size (0.01 eV without RPBE)", "signs": "differ, but only by RPBE's"}, "reaction_energy_eV": {"rev-vdW-DF2": -1.05, "r²SCAN+rVV10": -1.13, "optB88-vdW": -1.04, "RPBE": -0.82, "range": "0.31 eV, 31% of their mean size (0.09 eV without RPBE)", "signs": "agree"}, "rates": {"about": "By transition-state theory, at kT/h over the highest in free energy of the top and the two sides, with no tunnelling, diffusion or count of equivalent paths. Where two fragments meet, a constant is per site, and is to be multiplied by both coverages. The adsorbate's atoms vibrate harmonically on a rigid slab, with imaginary modes and those under 50 cm⁻¹ raised to that, which understates the entropy of what is loosely bound.", "°C": [200, 300, 400], "forward": {"rev-vdW-DF2_zero_point_change_to_the_top_eV": -0.05, "rev-vdW-DF2_prefactor_over_the_top_at_300_°C_per_s": "3.3e+11", "log10_rate_constant_per_s": {"rev-vdW-DF2": [11.1, 11.2, 11.2], "r²SCAN+rVV10": [11.3, 11.3, 11.3], "optB88-vdW": [10.9, 10.9, 11.0], "RPBE": [9.8, 10.1, 10.3], "range": [1.5, 1.2, 1.0], "range_without_RPBE": [0.4, 0.4, 0.3]}}, "backward": {"rev-vdW-DF2_zero_point_change_to_the_top_eV": -0.06, "rev-vdW-DF2_prefactor_over_the_top_at_300_°C_per_s": "8.2e+12", "log10_rate_constant_per_s": {"rev-vdW-DF2": [1.3, 3.4, 4.8], "r²SCAN+rVV10": [0.6, 2.8, 4.3], "optB88-vdW": [1.2, 3.2, 4.7], "RPBE": [2.4, 4.3, 5.6], "range": [1.8, 1.5, 1.3], "range_without_RPBE": [0.7, 0.6, 0.5]}}, "from_the_gas": {"about": "Of an ideal gas that is trapped at every collision, and then either leaves or takes this step, on 15 sites a nm².", "collisions_per_site_and_s_at_10_Pa": [13000.0, 12000.0, 11000.0], "log10_chance_per_collision": {"rev-vdW-DF2": [-0.8, -1.0, -1.1], "r²SCAN+rVV10": [-0.7, -0.9, -1.1], "optB88-vdW": [-0.8, -1.0, -1.1], "RPBE": [-4.8, -4.3, -4.0], "range": [4.1, 3.4, 2.9], "range_without_RPBE": [0.1, 0.1, 0.0]}}}, "in_rev-vdW-DF2": {"apart": {"HCl*": "no bond to the slab", "Cl*": "Cl to 1 Si and 1 Ti", "H*": "H to 1 Si and 1 Ti"}, "along_the_path": {"before": {"eV_against_the_top_on_the_structures_mesh": -0.07, "parting_Cl1–H2_Å": 1.32, "bonded": "no bond to the slab"}, "top": {"eV_against_the_top_on_the_structures_mesh": 0.0, "parting_Cl1–H2_Å": 1.44, "bonded": "no bond to the slab"}, "after": {"eV_against_the_top_on_the_structures_mesh": -0.85, "parting_Cl1–H2_Å": 2.82, "bonded": "Cl to 1 Si and 1 Ti; H to 1 Si and 1 Ti"}}, "at_the_top": {"bonds_to_the_slab_Å": "none, and the nearest contact is 1.97 Å", "own_bonds_Å": {"Cl1–H2": 1.44}, "bader_charge_e": -0.26, "bader_charges_e": {"Cl1": -0.42, "H2": 0.16}, "work_function_eV": {"clean": 4.68, "with_it": 4.86}, "largest_move_of_a_slab_atom_Å": 0.12, "wavenumbers_cm-1": "84i 45 115 492 577 1173", "structure_Å": "Cl1 0.00 0.00 2.09; H2 -1.00 -0.58 1.23"}}, "notes": ["No barrier was sought between the gas and its adsorbed state."], "run_times": ["a search for a fragment's poses with the learned potential PET-MAD (74 atoms): 150 s on 16 vCPUs (AMD EPYC).", "a search for a step's saddles with the learned potential PET-MAD (74 atoms): 1,334 s on 16 vCPUs (AMD EPYC).", "rev-vdW-DF2 search for a saddle and its ends in our DFT code, with the learned potential PET-MAD choosing the steps, 2 runs (74 atoms): 251 to 491 s each on 16 vCPUs (AMD EPYC, Intel Xeon).", "rev-vdW-DF2 relaxation of a slab in our DFT code (72 atoms): 25 s on 16 vCPUs (AMD EPYC).", "rev-vdW-DF2 single point on a slab in our DFT code, with a search for lower electronic states, 3 runs (72 to 74 atoms): 15 to 215 s each on 16 vCPUs (AMD EPYC).", "r²SCAN+rVV10 single point on a slab in our DFT code, with a search for lower electronic states, 2 runs (72 to 74 atoms): 68 to 129 s each on 16 vCPUs (AMD EPYC).", "optB88-vdW single point on a slab in our DFT code, with a search for lower electronic states, 2 runs (72 to 74 atoms): 23 to 35 s each on 16 vCPUs (AMD EPYC).", "RPBE single point on a slab in our DFT code, with a search for lower electronic states, 2 runs (72 to 74 atoms): 31 to 37 s each on 16 vCPUs (AMD EPYC).", "searches for saddles and their ends with a learned potential, and not DFT (74 atoms): 15 s on one shared H100.", "rev-vdW-DF2 force constants of an adsorbate by finite differences in our DFT code (74 atoms): 172 s on 16 vCPUs (AMD EPYC)."]}